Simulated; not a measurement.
{"formula": "Tl2MgGeCl6", "space_group": "R-3", "property": "refractive index and optical absorption", "method": {"name": "r²SCAN+rVV10 by independent particles, moved to HSE06's gap, without excitons, local fields, phonons or spin–orbit coupling", "program": "dft", "known_error": "In our tests on 54 crystals with direct gaps over 1.2 eV, it missed the refractive index measured below the gap by 3% on average, while Abbe numbers were about a quarter too high, and absorption near the edge was often only half the measured."}, "notes": ["The onsets rest on HSE06's gap, which is too narrow in such halides, and leave out excitons, which lower a real edge and so take back part of that error. In our tests on five, that gap lay from 1.5 eV under the measured edge of absorption to 0.3 above it.", "In our tests on five halides of Tl or Pb, HSE06's gap with the coupling was 0.4 to 1.0 eV narrower than the measured one.", "Coordinates of k are in the reciprocal axes of the conventional cell.", "The remaining notes are on the crystal's structure and ground state.", "Without spin–orbit coupling, the gap in r²SCAN+rVV10 of a halide of Tl or Pb is typically about 10% too narrow."], "structure": {"cell": {"a": 7.202, "c": 17.19}, "sites": [["Tl", "6c", 0, 0, 0.2485], ["Mg", "3a", 0, 0, 0], ["Ge", "3b", 0, 0, 0.5], ["Cl", "18f", 0.0114, 0.4505, 0.7487]], "relaxed_in": "r²SCAN+rVV10", "starting_structure": "a calculated one from the Alexandria database"}, "values": {"refractive_index_at_long_wavelengths": 2.05, "electronic_permittivity": 4.19, "refractive_index_at_589_nm": 2.12, "refractive_index_at_589_nm_by_polarisation": {"across c": 2.13, "along c": 2.1}, "birefringence_at_long_wavelengths": 0.028, "birefringence_at_589_nm": 0.03, "abbe_number": 21, "onset_of_direct_absorption_at_1_per_μm_eV": 4.37, "onset_above_band_gap_eV": 0.19, "onset_of_direct_absorption_at_10_per_μm_eV": 4.49, "direct_absorption_at_589_nm_per_μm": 0, "efficiency_of_an_ideal_solar_cell_0.5_μm_thick_by_direct_absorption_percent": 0.0}, "ground_state": {"method": "r²SCAN+rVV10", "program": "dft", "energy_above_hull_meV_per_atom": 46, "magnetic_order": "none"}, "notes_on_the_results": {"notes": ["Every transition is moved up by 0.56 eV, which makes the least direct gap 4.37 eV, as in HSE06. The band gap in HSE06 is 4.18 eV, and without phonons nothing is absorbed between the two.", "The transition across r²SCAN+rVV10's least direct gap, at the zone-boundary point k = (0.5, 0, 0.5), is allowed: its Kane energy 2|p|²/m is 2.15 eV, as a mean over polarisations (2.9 across c and 0.71 along c).", "The polarisations' onsets lie close together: their spread, from where one reaches 1 per μm to where all do, is 0.01 eV.", "Up to 11 eV, the mean ε₂, smoothed by 0.1 eV, has peaks of 2.6 at 4.8 eV and 9.3 at 7.1 eV."]}, "run_times": {"this_property": ["HSE06 single point with band energies, 2 runs (10 atoms, 3×3×3 k-mesh): 7 s (bands at 3 k-points) and 8 s (bands at 1 k-point) on 16 vCPUs.", "r²SCAN+rVV10 single point with independent-particle optics (10 atoms, 4×4×4 k-mesh, 93 bands, k·p interpolation between the k-points): 50 s on 4 vCPUs (Intel Xeon).", "r²SCAN+rVV10 single point with independent-particle optics (10 atoms, 4×4×4 k-mesh, 1 k-point for the optics, 24 empty bands): 43 s on 4 vCPUs (Intel Xeon).", "Together these used 10 vCPU-minutes."]}}